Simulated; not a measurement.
{"formula": "CaNi3Sn2", "space_group": "P6_3/mmc", "property": "electric field gradients and quadrupole couplings", "method": {"name": "r²SCAN", "program": "our DFT code", "known_error": "In our tests on 74 crystals, 83 quadrupole couplings of various elements lay typically 10% from the measured ones, and within 25% four times in five, though small ones can be far off."}, "notes": ["The gradients are for atoms at rest. Vzz is the tensor's principal value of largest size. A coupling is the size of eQVzz/h, for the isotope's tabulated quadrupole moment Q (Stone, IAEA, INDC(NDS)-0833, 2021). A site's number counts its element's sites in the structure's order.", "Spin–orbit coupling is left out, which can move the gradients at and beside Sn. In our tests it moved some heavy elements' by next to nothing, and Bi's in Bi₂Se₃ by over half."], "caution": "Some of these results are doubtful; see the notes after them.", "structure": {"cell": {"a": 4.214, "c": 14.27}, "sites": [["Ca", "2b", 0, 0, 0.25], ["Ni", "2a", 0, 0, 0], ["Ni", "4f", "1/3", "2/3", 0.0721], ["Sn", "4f", "1/3", "2/3", 0.6042]], "relaxed_in": "r²SCAN", "starting_structure": "a calculated one from the Alexandria database"}, "values": {"sites": {"Ca": {"Vzz_1e21_V_per_m2": -0.84, "asymmetry": 0.0, "Vzz_axis": "along c (towards a neighbouring Ni)", "isotope": "43Ca", "quadrupole_coupling_size_MHz": 0.831, "highest_NQR_line_MHz": 0.178}, "Ni1": {"Vzz_1e21_V_per_m2": 0.57, "asymmetry": 0.0, "isotope": "61Ni", "quadrupole_coupling_size_MHz": 2.23, "highest_NQR_line_MHz": 1.12}, "Ni2": {"Vzz_1e21_V_per_m2": 0.99, "asymmetry": 0.0, "isotope": "61Ni", "quadrupole_coupling_size_MHz": 3.87, "highest_NQR_line_MHz": 1.94}, "Sn": {"Vzz_1e21_V_per_m2": 4.23, "asymmetry": 0.0}}}, "ground_state": {"method": "r²SCAN", "program": "our DFT code", "energy_above_hull_meV_per_atom": 50, "magnetic_order": "none"}, "notes_on_the_results": {"notes": ["The gradient at Ni1 and Ni2 is less sure than the known error says. In our repeats of gradients over 0.3 × 10²¹ V/m² that passed our other checks, our DFT code's and VASP's sizes differed by over a quarter at 17 of 48 sites of Ni and 12 of 44 of Ir, against 4% of all others.", "At Ni1, Ni2 and Sn, a coarser mesh of k-points may change the gradient by up to a quarter, or by 0.04 × 10²¹ V/m² where it is small."]}, "run_times": {"this_property": ["Our DFT code, r²SCAN single point with electric field gradients (12 atoms, 1,125 k-points): 12 s on 16 vCPUs (AMD EPYC).", "Our DFT code, r²SCAN single point with electric field gradients (12 atoms, 576 k-points): 33 s on 4 vCPUs (Intel Xeon).", "Together these used 5.4 vCPU-minutes."]}}